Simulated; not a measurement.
{"formula": "Sr5Ag2Ga", "space_group": "I4/mcm", "property": "orbital make-up of the electronic states", "method": {"name": "r²SCAN, with Löwdin's projections of the states", "program": "our DFT code", "known_error": "In our tests on 61 crystals, our DFT code and VASP agreed within 0.05 eV on a centre and 1 point on a share nine times in ten, but another choice of orbitals often changes a share by 10 to 60% of itself, and typically moves a centre by 0.1 eV, or by 0.3 for an early metal's d and 0.7 for a metal's p."}, "notes": ["Our DFT code projects the states on free atoms' orbitals, made orthogonal by Löwdin's method, and our own script averages over energy, so counts and shares are approximate."], "caution": "Some of these results are doubtful; see the notes after them.", "values": {"filled_shells": null, "shares_at_the_fermi_level_percent": null}, "structure": {"cell": {"a": 8.462, "c": 15.837}, "sites": [["Sr", "4c", 0, 0, 0], ["Sr", "16l", 0.1739, 0.6739, 0.1451], ["Ag", "8h", 0.3824, 0.8824, 0], ["Ga", "4a", 0, 0, 0.25]], "relaxed_in": "r²SCAN", "starting_structure": "a calculated one from the Alexandria database"}, "ground_state": {"method": "r²SCAN", "program": "our DFT code", "energy_above_hull_meV_per_atom": 9, "magnetic_order": "ferromagnetic", "kind_of_order_is_decided_in_this_method": false}, "notes_on_the_results": {"notes": ["A run for this analysis departs from the ground state's: a moment differs by 0.27 μB. So one of the two isn't converged, or they are in different states. For that reason its figures, which follow, don't count as the crystal's values. Filled states per atom, of the shells that this analysis covers, with their centre, and in brackets their mean energies around the 10% and the 90% mark: Ag 4d, 9.9 electrons at −5.09 eV (−5.55 to −4.69); Ga 4s, 1.7 electrons at −5.61 eV (−5.91 to −3.37); Ga 4p, 3.4 electrons at −0.97 eV (−1.98 to −0.26). Energies are from the Fermi level, and states are counted down to −12 eV, or −17 for Ga 4s and Ga 4p. A shell may have gaps between its marks, and a little weight in a distant band can pull either one far out.", "A run for this analysis departs from the ground state's: a moment differs by 0.27 μB. So one of the two isn't converged, or they are in different states. For that reason its figures, which follow, don't count as the crystal's values. States at the Fermi level, per eV and per atom of each element: Sr 4d 0.595, Ag 4d 0.025, Ga 4s 0.023 and Ga 4p 1.077. So the states there are 56% Sr 4d, 1% Ag 4d, 20% Ga 4p and 23% in other orbitals. The d shell of Sr is wide enough to take in part of its neighbours' states, so its share can be too high. All the states, of both spins, per eV and atom: 0.665 at the Fermi level. Below it they average 0.580 over 0.3 eV and 0.576 over 1.5 eV, and above it 0.789 and 0.905. Within 1.5 eV of the Fermi level, and averaged over about 0.1 eV, that density is highest (1.60) at the upper end of that range. It is lowest (0.30) at the lower end of that range.", "The remaining notes are on the crystal's structure and ground state.", "The magnetic order is undecided, since a rougher run with opposed spins, which are slight within the atomic spheres, ended near or below parallel spins and wasn't followed up. DFT often gives a metal weak moments that the real one lacks, so this one's may not be real."]}, "run_times": {"this_property": ["Our DFT code, r²SCAN single point with density of states, 8 runs (16 atoms, 9×9×9 k-mesh for the density of states, spin-polarised): from 1.9 min (5×5×5 k-mesh) to 3.8 min (7×7×7 k-mesh) on 16 vCPUs, summing to 21 min.", "Of these, the runs added for the analysis of the shells (methods run: r²SCAN) used 2.8 vCPU-hours.", "Of these, the runs added for the analysis of the Fermi level (methods run: r²SCAN) used 2.7 vCPU-hours.", "A calculation may also rest on runs that weren't added for it."]}}